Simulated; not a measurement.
{"formula": "CsU(AsO4)2", "space_group": "P-3m1", "property": "altermagnetism and spin splitting", "method": {"name": "r²SCAN+U (U = 1 eV on uranium)", "program": "dft", "known_error": "Its classing of a given order agreed with a second analysis for all 137 antiferromagnets in our tests, so it is as sure as the calculated order and structure."}, "notes": ["These values belong to the calculated collinear order, which may well not be the real one, and another order would have others.", "The values leave out spin–orbit coupling.", "The remaining notes are on the crystal's structure and ground state.", "The moments on uranium are the spins alone, without the orbital moment, which opposes the spin and is usually as large or larger. The real moments on uranium, and their order, may be quite different, or they may vanish.", "In our tests on UO₂, CeO₂ and CeF₃, the gap in r²SCAN+U was about 1 to 3 eV too narrow (against the measured gaps in Chen and Kaltsoyannis, J. Phys. Chem. C 126, 11426, 2022; Lukens et al., Chemical Science, 2023; and Itoh et al., Journal of Luminescence, 2009).", "With spin–orbit coupling a gap in r²SCAN+U is usually too narrow, so it needn't be nearer the real one than the gap without.", "r²SCAN+U can choose the wrong magnetic order, or give one to a crystal that really has none."], "caution": "The crystal's structure or ground state is in some doubt; see the notes after the results.", "structure": {"cell": {"a": 5.682, "c": 8.784}, "sites": [["Cs", "1a", 0, 0, 0], ["U", "1b", 0, 0, 0.5], ["As", "2d", "1/3", "2/3", 0.2779], ["O", "2d", "1/3", "2/3", 0.0928], ["O", "6i", 0.1742, 0.8258, 0.3555]], "relaxed_in": "r²SCAN+U (U = 1 eV on uranium)", "starting_structure": "a calculated one from the Alexandria database"}, "values": {"is_altermagnet": false, "largest_spin_moment_within_a_sphere_μB": 0.89}, "ground_state": {"method": "r²SCAN+U", "program": "dft", "energy_above_hull_meV_per_atom": 20, "magnetic_order": "antiferromagnetic", "kind_of_order_is_decided_in_this_method": false}, "notes_on_the_results": {"notes": ["In the calculated order, spins are opposed in 2/3 of the U–U pairs at 5.68 Å. The real crystal's pattern can be another.", "It isn't an altermagnet, since a translation takes one spin's atoms to the other's, which makes the two spins' bands the same at every k-point. None of the orders that were searched is one.", "The remaining notes are on the crystal's structure and ground state.", "The magnetic order is undecided, since the lowest states are too close to rank with confidence.", "The gap depends on the order: in r²SCAN+U and on the same k-points, another state, with a net moment of 1.0 μB per formula unit, has a gap that is 0.09 eV narrower."]}}